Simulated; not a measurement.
{"formula": "Hf6AuSb2", "space_group": "P-62m", "property": "relaxed structure and formation energy", "method": {"name": "r²SCAN", "program": "our DFT code", "known_error": "On compounds other than oxides and halides in our tests, it missed measured formation enthalpies by 0.06 eV per atom and volumes by 1.6% on average. Its competing phases and elements may have used any of our builds. Put on one zero, their energies agreed within 0.13 meV per atom in nine of ten, but about one magnetic run in fifty ended in another state."}, "notes": ["A learned potential took the relaxation's first steps, and DFT finished it. No distortion of lower symmetry was looked for, except any that an order of spins or orbitals brings, so the crystal may be unstable against one.", "The values with spin–orbit coupling rest on a further run, with no atom moved. All the others leave it out. In our tests on six compounds, our DFT code and VASP differed by 0.01 eV per atom on average in the coupling's effect on the formation energy.", "The hull is built from a list of measured and predicted phases of these elements, in the same method. Most of those were relaxed by a learned potential and then loosely by DFT, which in a few left the potential's cell as it was.", "In our tests the cohesive energies of 22 transition metals missed by 0.4 eV per atom on average, and a compound carries its elements' errors in proportion.", "The states at the Fermi level are averaged over about 0.1 eV.", "A label such as Hf1 counts that element's sites, in the structure's order.", "The formation energy is relative to hcp Hf, fcc Au and rhombohedral Sb.", "Our list of phases has no other structure of this formula, so none was compared."], "values": {"formation_energy_eV_per_atom": -0.515, "energy_above_hull_meV_per_atom": 0, "cohesive_energy_eV_per_atom": 5.7, "band_gap_eV": 0.0, "states_at_fermi_level_per_eV_per_atom": 0.55, "unenhanced_sommerfeld_coefficient_mJ_per_K2_per_mol_of_atoms": 1.29, "density_g_per_cm3": 13.02, "volume_Å3_per_atom": 21.43, "magnetic_order": "none", "formation_energy_with_spin_orbit_eV_per_atom": -0.535, "band_gap_with_spin_orbit_eV": 0.0, "states_at_fermi_level_with_spin_orbit_per_eV_per_atom": 0.54, "dimensions_of_bonding": 3, "is_polar": false, "nearest_neighbours_Å": {"Hf–Au": 2.71, "Hf–Sb": 2.93}, "neighbours": {"Hf1": "4 Sb at 3.00 Å, 1 Au at 3.12 Å and 8 Hf (2 at 3.23, 4 at 3.31 and 2 at 3.74 Å)", "Hf2": "2 Au at 2.71 Å, 2 Sb at 2.93 Å and 10 Hf at 3.23 to 3.74 Å", "Au": "9 Hf (6 at 2.71 and 3 at 3.12 Å)", "Sb": "9 Hf (3 at 2.93 and 6 at 3.00 Å)"}, "shortest_distances_of_other_pairs_Å": {"Au–Au": 3.74, "Sb–Sb": 3.74}, "lowest_mixture_of_other_formulas": [{"formula": "Hf2Sb", "space_group": "Pnnm", "share_of_atoms": 0.667, "formation_energy_eV_per_atom": -0.524, "structure_is_by_analogy": true}, {"formula": "Hf2Au", "space_group": "I4/mmm", "share_of_atoms": 0.333, "formation_energy_eV_per_atom": -0.461, "structure_is_from": "the Materials Project"}], "energy_above_that_mixture_meV_per_atom": -12}, "structure": {"cell": {"a": 7.72, "c": 3.736}, "sites": [["Hf", "3f", 0.4042, 0, 0], ["Hf", "3g", 0.7459, 0, 0.5], ["Au", "1a", 0, 0, 0], ["Sb", "2d", "1/3", "2/3", 0.5]], "relaxed_in": "r²SCAN", "before_relaxation": {"source": "a calculated one from the Alexandria database", "space_group": "P-62m", "cell": {"a": 7.767, "c": 3.73}, "sites": [["Hf", "3f", 0.404, 0, 0], ["Hf", "3g", 0.7443, 0, 0.5], ["Au", "1a", 0, 0, 0], ["Sb", "2d", "1/3", "2/3", 0.5]]}}, "notes_on_the_results": {"notes": ["The relaxed crystal is itself among the listed phases, one from Alexandria.", "No lower state came from starting with parallel spins."]}, "run_times": {"relaxation_and_ground_state": ["The learned potential PET-MAD, first guess at the structure, which DFT may not use (9 atoms): 11 s on 4 vCPUs (AMD EPYC).", "Our DFT code, r²SCAN single point, 5 runs (9 atoms): from 14 s (250 k-points, light settings) to 27 s (250 k-points, spin-polarised, light settings) on 4 vCPUs (AMD EPYC), summing to 1.9 min.", "Our DFT code, r²SCAN relaxation (9 atoms, 250 k-points, 6 steps): 34 s on 4 vCPUs (AMD EPYC).", "Our DFT code, r²SCAN single point with band energies (9 atoms, 275 k-points, bands at 132 k-points): 17 s on 16 vCPUs (AMD EPYC).", "Our DFT code, r²SCAN single point with density of states (9 atoms, 128 k-points, 1,024-point k-mesh for the density of states): 31 s on 4 vCPUs (AMD EPYC).", "Our DFT code, r²SCAN+SOC single point with density of states (9 atoms, 128 k-points, 1,024-point k-mesh for the density of states): 38 s on 16 vCPUs (AMD EPYC).", "Together these used 27 vCPU-minutes."]}}